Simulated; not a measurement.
{"formula": "Ca2NiRh4As3", "space_group": "P-4m2", "property": "Bader charges", "method": {"name": "r²SCAN, with Bader's analysis of the density", "program": "our DFT code", "known_error": "In our tests on over 100 crystals, our DFT code's and VASP's mean charges of an element differed by 0.01 e in the median, and by about 0.3 e at most, in perchlorates, where our DFT code's match a calculation with all the electrons."}, "notes": ["Sites are numbered by element in the order of the structure's list, and are given only where an element's atoms differ by 0.05 e or more.", "A Bader charge is not an oxidation state: in a salt it's usually smaller, and in an alloy it also counts how the atoms share the space.", "Our own script averages the atoms' charges, and gives any maximum of the density on a bond between two like atoms of a non-metal or metalloid to those atoms.", "Electrons between the atoms, as in an electride, count as an atom's unless the density has a maximum there.", "The remaining notes are on the crystal's structure and ground state.", "r²SCAN can give a metal moments that are too large, or that the real one lacks, and can choose the wrong order."], "values": {"mean_charges_e": {"Ca": 1.43, "Ni": 0.03, "Rh": -0.51, "As": -0.28}, "charges_of_unlike_sites_e": {"Rh1": -0.35, "Rh2": -0.34, "Rh3": -0.68}, "mean_basin_volumes_Å3": {"Ca": 13.0, "Ni": 13.5, "Rh": 19.3, "As": 18.5}}, "structure": {"cell": {"a": 4.148, "c": 10.027}, "sites": [["Ca", "2g", 0, 0.5, 0.2414], ["Ni", "1a", 0, 0, 0], ["Rh", "1c", 0.5, 0.5, 0.5], ["Rh", "1d", 0, 0, 0.5], ["Rh", "2g", 0, 0.5, 0.8743], ["As", "1b", 0.5, 0.5, 0], ["As", "2g", 0, 0.5, 0.6373]], "relaxed_in": "r²SCAN", "starting_structure": "a calculated one from the Alexandria database"}, "ground_state": {"method": "r²SCAN", "program": "our DFT code", "energy_above_hull_meV_per_atom": 43, "magnetic_order": "ferromagnetic"}, "run_times": {"this_property": ["Our DFT code, r²SCAN single point with Bader charges (10 atoms, 576 k-points, spin-polarised): 43 s on 16 vCPUs (AMD EPYC)."]}}